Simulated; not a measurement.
{"formula": "Sr5Cd2Sb5F", "space_group": "Cmcm", "property": "surface energy and work function", "of": {"face": "(0 1 0)", "terminations": ["half a plane of Sb, with 2 Sr at 0.10 Å beneath it as cut", "half a plane of Sb, with Sr at 2.06 Å beneath it as cut"]}, "method": {"name": "r²SCAN+rVV10 on a slab", "program": "dft", "known_error": "In our r²SCAN tests, work functions were 0.2 eV too low on average and up to 0.7 (37 faces of 16 crystals), and five elements' mean surface energies within 21% of measurement; compounds' are untested."}, "notes": ["The surface stress is rough: in our test on one face of a metal, it went from 0.8 to 1.9 N/m with the mesh and the thickness.", "The cut leaves half of one plane on each side, and a face that ends in a whole plane can have very different values.", "The cut breaks 17.1 Sr–Sb (3.30 to 3.62 Å) and 1.4 Cd–Sb (2.99 Å) bonds per nm², for the two new faces together.", "The slab's two sides differ, so its energy and stress are their means, and any pair of numbers is in the order of the terminations.", "The slab is bare and stoichiometric. A learned potential (PET-OMat) chose its cut and starting positions, from which r²SCAN+rVV10 relaxed it, with its middle held. A reconstruction may have been missed, and no other thickness was tried.", "The values leave out spin–orbit coupling."], "caution": "The crystal's structure or ground state is in some doubt; see the notes after the results.", "structure": {"cell": {"a": 4.753, "b": 22.161, "c": 14.777}, "sites": [["Sr", "4a", 0, 0, 0], ["Sr", "4c", 0, 0.0976, 0.25], ["Sr", "4c", 0, 0.8988, 0.25], ["Sr", "8f", 0, 0.2716, 0.12], ["Cd", "8f", 0, 0.3686, 0.586], ["Sb", "4c", 0, 0.7068, 0.25], ["Sb", "8f", 0, 0.1494, 0.5189], ["Sb", "8f", 0, 0.4954, 0.6546], ["F", "4c", 0, 0.3444, 0.25]], "relaxed_in": "r²SCAN+rVV10", "starting_structure": "a measured one from the Crystallography Open Database", "slab": {"atoms": 52, "thickness_A": 11.1, "surface_cell": {"a": 9.51, "b": 14.78, "gamma": 90.0}}}, "values": {"mean_surface_energy_J_per_m2": 0.82, "work_function_eV": [3.43, 3.84], "mean_tensile_surface_stress_averaged_over_directions_N_per_m": 0.1, "outer_atoms_move_out_from_slab_middle_A": [{"Sb": -0.07}, {"Sb": 0.02}]}, "ground_state": {"method": "r²SCAN+rVV10", "program": "dft", "energy_above_hull_meV_per_atom": 0, "magnetic_order": "none"}, "notes_on_the_results": {"notes": ["Another cut of this face gives 0.71 J/m², as the mean of its two sides.", "The remaining notes are on the crystal's structure and ground state.", "The ground state's bands, in r²SCAN+rVV10, touch or overlap only slightly, and that functional can close a real gap."]}, "run_times": {"this_property": ["The learned potential PET-OMat, first guess at the structure, which DFT may not use (26 atoms): 12 s on 4 vCPUs (AMD EPYC).", "The learned potential PET-OMat, screening and relaxations of candidate slabs, 4 runs: from 9 s (at most 112 atoms) to 9.4 min (at most 112 atoms, 13 faces) on 16 vCPUs (AMD EPYC), summing to 12 min.", "r²SCAN+rVV10 relaxation in a fixed cell, 6 runs (cell with vacuum): from 63 s (26 atoms, 24 k-points, 5 steps) to 8.6 min (52 atoms, 16 k-points, 10 steps) on 16 vCPUs (Intel Xeon), summing to 29 min.", "r²SCAN+rVV10 single point, 11 runs: from 86 s (26 atoms, 48 k-points, cell with vacuum) to 8.4 min (26 atoms, 336 k-points) on 16 vCPUs (Intel Xeon), summing to 41 min.", "Together these used 22 vCPU-hours.", "These runs were for 6 cuts of its faces together."]}}